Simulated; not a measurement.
{"formula": "Co", "space_group": "P6_3/mmc", "property": "sound speeds, the Debye temperature, and rough estimates of the thermal conductivity", "method": {"name": "Christoffel's equation for sound, starting from the crystal as relaxed in vdW-DF-cx", "program": "VASP 6.6.1", "run_in": "vdW-DF-cx", "by_quantity": ["Debye temperature, longitudinal speed of sound, transverse speed of sound: vdW-DF-cx, from the elastic constants"], "in_general": "The elastic constants, from strained cells in the ground state's own method, give the speeds and the Debye temperature. Cahill's model gives the conductivity of a glass, and Slack's formula a rough one for the crystal, with no scattering calculated and the anharmonicity guessed from Poisson's ratio. In our test on 51 measured crystals, with r²SCAN's elastic constants, Slack's was typically off by a factor of 2.6, either way. The ground state's own program gives the stresses. Our own scripts fit the elastic constants to them, and apply the published formulas."}, "structure": {"cell": {"a": 2.463, "c": 3.977}, "sites": [["Co", "2c", "1/3", "2/3", 0.25]], "relaxed_in": "vdW-DF-cx", "starting_structure": "a measured one from the Crystallography Open Database"}, "values": {"longitudinal_sound_speed_of_a_polycrystal_in_km/s": 6.52, "shear_sound_speed_of_a_polycrystal_in_km/s": 3.56, "Debye_mean_of_the_sound_speeds_in_km/s": 3.96, "highest_sound_speed_in_any_direction_in_km/s": 7.0, "lowest_sound_speed_in_any_direction_in_km/s": 3.41, "acoustic_impedance_of_a_polycrystal_in_MRayl": 61.0, "Debye_temperature_from_the_elastic_constants_in_K": 539, "least_lattice_thermal_conductivity_at_300_K_by_Cahill's_model_in_W/(m_K)": 1.29, "lattice_thermal_conductivity_at_300_K_by_Slack's_formula_in_W/(m_K)": null}, "notes_on_the_results": {"notes": ["Sound, from the elastic constants by VASP's vdW-DF-cx: in a polycrystal 6.52 km/s lengthwise and 3.56 in shear, from a bulk modulus of 240 GPa, a shear modulus of 119 GPa and a density of 9.36 g/cm³. Its acoustic impedance is 61.0 MRayl.", "The three waves' speeds in km/s are 6.58, 3.41 and 3.41 along a; 7.00, 3.41 and 3.41 along c. Over all directions they range from 3.41 to 7.00.", "Debye temperature: 539 K, from a mean speed of 3.96 km/s, which is over the single crystal's directions and weights the slowest waves most.", "Cahill's model gives 1.29 W/(m K) at 300 K for the conductivity that its lattice would have as a glass, which is roughly the least that it could have.", "In vdW-DF-cx it is a metal, whose electrons carry and scatter heat, so Slack's estimate is left out."]}, "run_times": {"this_calculation": ["The learned potential PET-OMat, finite-difference Hessian to precondition DFT's relaxation, 5 runs (2 atoms): 1 to 7 s each on 4 vCPUs (AMD EPYC), summing to 17 s.", "VASP, vdW-DF-cx relaxation in a fixed cell for the elastic constants, 5 runs (2 atoms, 22,869 k-points, spin-polarised): from 2.8 min (1 step) to 75 min (3 steps) on 16 vCPUs, summing to 2.5 h.", "Together these used 40 vCPU-hours."]}}